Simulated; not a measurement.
{"formula": "CeAu2Al2", "space_group": "P4/nmm", "property": "magnetic ground state among collinear orders", "method": {"name": "r²SCAN", "program": "dft", "known_error": "On compounds of Ce, Yb and the actinides in our tests, it told rightly whether a magnet has a net moment or is an antiferromagnet in 29 of 41, and gave moments to 30 of 43 that have no magnetic order."}, "notes": ["The moments are spins alone, and a site's is that within a sphere whose radius is about 0.4 of its atom's shortest bond.", "The values with spin–orbit coupling rest on a further run, with no atom moved and the spins started along c. All the others leave it out. A small change in Ce's spin doesn't show that the coupling matters little.", "r²SCAN leaves the 4f electron of trivalent Ce at the Fermi level, which can make an insulator a metal. A partly filled 4f shell has several states in r²SCAN, and a calculation can end in one that is up to 0.1 eV per atom above the lowest.", "r²SCAN can give a metal moments that are too large, or that the real one lacks, and can choose the wrong order.", "The moment on Ce is the spin alone, without the orbital moment, which opposes the spin and is usually larger."], "caution": "Some of these results are doubtful; see the notes after them.", "values": {"magnetic_order": "antiferromagnetic", "kind_of_order_is_decided_in_this_method": true, "net_moment_μB_per_formula_unit": 0.0, "site_moments_μB": {"Ce": [1.0, -1.0]}, "with_spin_orbit": {"sizes_of_spin_moments_μB": {"Ce": 0.98}}, "without_it_on_the_same_k_points": {"sizes_of_spin_moments_μB": {"Ce": 1.0}}, "list_of_orders": [{"order": "the ground state's order (spins opposed in all of the Ce–Ce pairs at 4.43 Å and half at 6.07 Å)", "energy_meV_per_magnetic_atom": -13.4}, {"order": "spins opposed in half of the Ce–Ce pairs at 4.43 Å and half at 6.07 Å", "energy_meV_per_magnetic_atom": -5.1}, {"order": "spins opposed in none of the Ce–Ce pairs at 4.43 Å and all at 6.07 Å", "energy_meV_per_magnetic_atom": -4.9}, {"order": "spins opposed in none of the Ce–Ce pairs at 4.43 Å and half at 6.07 Å", "energy_meV_per_magnetic_atom": -2.6}, {"order": "parallel spins", "energy_meV_per_magnetic_atom": 0}]}, "structure": {"origin_choice": 2, "cell": {"a": 4.429, "c": 10.401}, "sites": [["Ce", "2c", 0.25, 0.25, 0.2502], ["Au", "2a", 0.75, 0.25, 0], ["Au", "2c", 0.25, 0.25, 0.6295], ["Al", "2b", 0.75, 0.25, 0.5], ["Al", "2c", 0.25, 0.25, 0.8708]], "relaxed_in": "r²SCAN", "starting_structure": "a calculated one from the Materials Project"}, "ground_state": {"method": "r²SCAN", "program": "dft", "energy_above_hull_meV_per_atom": 0}, "notes_on_the_results": {"notes": ["By their coarse meshes of k-points, the list's energies can be several meV off.", "Spins are opposed in all of the Ce–Ce pairs at 4.43 Å and in half at 6.07 Å. The spins form alternating (110) layers, 3.1 Å apart.", "This is the lowest state found from seven collinear starts. The list's distances and energies, per Ce, are from rougher runs with fewer k-points, on the structure relaxed from parallel spins. With the full k-points, and relaxed only where that promised a gain, this state lies 11.5 meV per Ce below parallel spins. Relaxing this order promised next to no gain, so its structure is the one to which the parallel start relaxed. The list leaves out the state without moments, which lies at +272."]}}